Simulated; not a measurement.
{"formula": "Ti11Ni4", "space_group": "P4_2/mnm", "property": "electric field gradients and quadrupole couplings", "method": {"name": "r²SCAN", "program": "our DFT code", "known_error": "In our tests on 74 crystals, none a known magnet or with a U, 83 quadrupole couplings lay typically 10% from the measured ones, but small ones can be far off, and in four salts with nearly degenerate d orbitals Fe's Mössbauer splittings were mostly 1.6 to 3 times too large."}, "notes": ["The gradients are for atoms at rest. Vzz is the tensor's principal value of largest size. A coupling is the size of eQVzz/h, for the isotope's tabulated quadrupole moment Q (Stone, IAEA, INDC(NDS)-0833, 2021). A site's number counts its element's sites in the structure's order.", "The gradient at Ni is less sure than the known error says. In our repeats of gradients over 0.3 × 10²¹ V/m² that passed our other checks, our DFT code's and VASP's sizes differed by over a quarter at 17 of 48 sites of Ni and 12 of 44 of Ir, against 4% of all others.", "The gradients are those of the magnetic state, whose order, uneven filling of the orbitals or slight distortion can give a site a gradient or an asymmetry that the structure's symmetry forbids. Where it makes a site's atoms differ, the largest is given. An NQR line leaves out the hyperfine field of that order, which would split it."], "caution": "Some of these results are doubtful; see the notes after them.", "values": {"sites": {"Ti1": {"Vzz_1e21_V_per_m2": 2.96, "asymmetry": 0.36, "Vzz_axis": "along c", "isotope": "49Ti", "quadrupole_coupling_size_MHz": 17.7, "highest_NQR_line_MHz": 3.74}, "Ti2": {"Vzz_1e21_V_per_m2": -1.87, "asymmetry": 0.56, "Vzz_axis": "along c", "isotope": "49Ti", "quadrupole_coupling_size_MHz": 11.1, "highest_NQR_line_MHz": 2.31}, "Ti3": {"Vzz_1e21_V_per_m2": 5.52, "asymmetry": 0.09, "Vzz_axis": "at right angles to c (towards a neighbouring Ti)", "isotope": "49Ti", "quadrupole_coupling_size_MHz": 32.9, "highest_NQR_line_MHz": 7.05}, "Ti4": {"Vzz_1e21_V_per_m2": 6.35, "asymmetry": 0.04, "Vzz_axis": "towards a neighbouring Ti", "isotope": "49Ti", "quadrupole_coupling_size_MHz": 37.9, "highest_NQR_line_MHz": 8.13}, "Ni": {"Vzz_1e21_V_per_m2": 1.76, "asymmetry": 0.5, "isotope": "61Ni", "quadrupole_coupling_size_MHz": 6.91, "highest_NQR_line_MHz": 3.6}}}, "structure": {"cell": {"a": 9.46, "c": 4.961}, "sites": [["Ti", "2a", 0, 0, 0], ["Ti", "4f", 0.3961, 0.3961, 0], ["Ti", "8i", 0.1265, 0.4634, 0], ["Ti", "8j", 0.1926, 0.1926, 0.2602], ["Ni", "8i", 0.0606, 0.7436, 0]], "relaxed_in": "r²SCAN", "starting_structure": "a calculated one from the Open Quantum Materials Database"}, "ground_state": {"method": "r²SCAN", "program": "our DFT code", "energy_above_hull_meV_per_atom": 5, "magnetic_order": "antiferromagnetic", "kind_of_order_is_decided_in_this_method": false}, "notes_on_the_results": {"notes": ["At Ni, a coarser mesh of k-points may change the gradient by up to a quarter, or by 0.04 × 10²¹ V/m² where it is small.", "The remaining notes are on the crystal's structure and ground state.", "The magnetic order is undecided, since the lowest states are too close to rank with confidence. DFT often gives a metal weak moments that the real one lacks, so this one's may not be real."]}, "run_times": {"this_property": ["Our DFT code, r²SCAN single point with electric field gradients, 2 runs (30 atoms, spin-polarised): 3.4 min (224 k-points) and 3.4 min (108 k-points) on 16 vCPUs (Intel Xeon)."]}}